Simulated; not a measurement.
{"formula": "C8H14S4", "space_group": "P-1", "property": "band gap", "method": {"name": "HSE06, without phonons or spin–orbit coupling, but for the values that name the coupling", "program": "dft", "known_error": "In our tests on crystals of molecules or rare-gas atoms, HSE06's gap was 2 to 4.6 eV narrower than our G₀W₀'s and 3.8 narrower than one measured band gap, though 0.3 above one edge of absorption."}, "notes": ["HSE06's band edges were sought on its k-mesh, at points where the ground state's bands lie at or near their edges, and where its own levels pointed to a narrower gap. So a place that symmetry doesn't fix is usually taken from those bands, and is only rough.", "Coordinates of k are in the reciprocal axes of the conventional cell."], "values": {"band_gap_eV": 4.77, "gap_type": "indirect, but nearly direct", "valence_top_at": "zone-boundary point k = (0.5, 0, −0.5)", "conduction_bottom_at": "near k = (−0.49, 0.33, 0.51)", "least_direct_gap_eV": 4.78, "least_direct_gap_at": "zone-boundary point k = (0.5, 0, −0.5)", "band_gap_with_spin_orbit_eV": 4.77}, "structure": {"cell": {"a": 6.314, "b": 7.192, "c": 12.252, "alpha": 101.05, "beta": 97.53, "gamma": 104.74}, "sites": [["C", "2i", 0.0679, 0.4929, 0.322], ["C", "2i", 0.0528, 0.8829, 0.709], ["C", "2i", 0.0593, 0.703, 0.7617], ["C", "2i", 0.185, 0.1182, 0.3353], ["C", "2i", 0.1804, 0.7728, 0.9944], ["C", "2i", 0.3276, 0.6579, 0.943], ["C", "2i", 0.3585, 0.1372, 0.6266], ["C", "2i", 0.4313, 0.2014, 0.754], ["H", "2i", 0.0426, 0.6157, 0.2868], ["H", "2i", -0.0074, 0.4974, 0.5981], ["H", "2i", 0.1271, 0.7226, 0.0678], ["H", "2i", 0.1797, -0.0067, 0.3742], ["H", "2i", 0.2465, 0.5083, 0.3396], ["H", "2i", 0.2749, 0.2538, 0.3987], ["H", "2i", 0.2626, 0.9317, 0.0184], ["H", "2i", 0.2772, 0.106, 0.2662], ["H", "2i", 0.2483, 0.2186, 0.5957], ["H", "2i", 0.2576, 0.4993, 0.9348], ["H", "2i", 0.4401, 0.8637, 0.2165], ["H", "2i", 0.4968, 0.7075, 0.9931], ["H", "2i", 0.4904, 0.3625, 0.783], ["H", "2i", 0.5003, 0.1547, 0.5829], ["S", "2i", 0.0702, 0.2817, 0.111], ["S", "2i", 0.1868, 0.1194, 0.8137], ["S", "2i", 0.2127, 0.8754, 0.5926], ["S", "2i", 0.3525, 0.7111, 0.8061]], "relaxed_in": "r²SCAN+rVV10", "starting_structure": "a measured one from the Crystallography Open Database"}, "ground_state": {"method": "r²SCAN+rVV10", "program": "dft", "energy_above_hull_meV_per_atom": 91, "band_gap_eV": 3.78, "magnetic_order": "none"}, "notes_on_the_results": {"notes": ["Spin–orbit coupling doesn't change the gap in r²SCAN on this structure, and so is taken not to change HSE06's.", "The remaining notes are on the crystal's structure and ground state.", "Its volume ends 6% smaller than in the measured structure from which it began. The calculation leaves out thermal and zero-point expansion."]}, "run_times": {"this_property": ["HSE06 single point with band energies (52 atoms, 18 k-points, bands at 7 k-points): 22 s on 32 vCPUs (Intel Xeon).", "r²SCAN single point, 2 runs (52 atoms): 10 s (24 k-points) and 24 s (90 k-points) on 16 vCPUs (Intel Xeon).", "r²SCAN single point with band energies, 3 runs (52 atoms, 24 k-points): from 11 s (bands at 15 k-points) to 29 s (bands at 52 k-points) on 16 vCPUs (Intel Xeon), summing to 64 s.", "r²SCAN+SOC single point with band energies (52 atoms, 24 k-points, with a search for the band edges over many further k-points): 32 s on 16 vCPUs (Intel Xeon).", "Together these used 46 vCPU-minutes.", "Of these, the runs added for a study of the band edges with spin–orbit coupling (methods run: r²SCAN, r²SCAN+SOC) used 35 vCPU-minutes.", "A calculation may also rest on runs that weren't added for it."]}}